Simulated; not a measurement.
{"formula": "Cs2KRuCl6", "space_group": "Fm-3m", "property": "effective masses", "method": {"name": "r²SCAN+rVV10 without spin–orbit coupling or phonons, as the bare bands' conductivity masses, averaged over each edge's carriers at 300 K", "program": "The DFT code and BoltzTraP2 26.3.1"}, "notes": ["The distance to the next band is the least at one k-point, among the states within 0.1 eV of the edge.", "The masses are averaged over magnetic domains.", "A density-of-states mass is that of one band with both spins which would hold as many carriers.", "The moments are held in their order, which a real crystal may have lost at 300 K. Another order, even of nearly the same energy, can halve or double a heavy mass.", "The remaining notes are on the crystal's structure and ground state.", "Without a U, the gap in r²SCAN+rVV10 of a compound with moments on an open d shell can be several times too narrow.", "r²SCAN+rVV10 can choose the wrong magnetic order, or give one to a crystal that really has none."], "caution": "Some of these results are doubtful; see the notes after them.", "structure": {"cell": {"a": 10.57}, "sites": [["Cs", "8c", 0.25, 0.25, 0.25], ["K", "4a", 0, 0, 0], ["Ru", "4b", 0.5, 0.5, 0.5], ["Cl", "24e", 0.2761, 0, 0]], "relaxed_in": "r²SCAN+rVV10", "starting_structure": "a calculated one from the Alexandria database"}, "values": {"electron_mass_mₑ": 7.3, "electron_density_of_states_mass_mₑ": 3.4, "effective_density_of_conduction_states_at_300_K_per_cm3": 1.6e+20, "conduction_bottom_at": "Γ", "distance_to_the_next_conduction_band_of_its_spin_eV": 1.59, "distance_to_the_conduction_bottom_of_the_other_spin_eV": 1.2, "hole_mass_mₑ": 6.1, "hole_density_of_states_mass_mₑ": 5.7, "effective_density_of_valence_states_at_300_K_per_cm3": 3.4e+20, "valence_top_at": "X", "distance_to_the_next_valence_band_of_its_spin_eV": 0.03, "distance_to_the_valence_top_of_the_other_spin_eV": 0.36}, "ground_state": {"method": "r²SCAN+rVV10", "program": "dft", "energy_above_hull_meV_per_atom": 11, "magnetic_order": "ferromagnetic", "kind_of_order_is_decided_in_this_method": false}, "notes_on_the_results": {"notes": ["The gap of these bands, 0.53 eV, is well under HSE06's, 2.04, so their edges may be other states than the real ones, or have other shapes.", "The remaining notes are on the crystal's structure and ground state.", "A distortion to a lower symmetry shifts atoms by up to 0.01 Å, which is averaged out in the structure that is given.", "The ground state leaves out spin–orbit coupling, which is strong on Ru, and can change or remove the moments, and with them the order and any gap."], "on_the_method": {"known_error": "We have no test on magnets or on bands as narrow as its electrons' and holes', whose masses depend strongly on the functional, and whose real carriers often hop as small polarons."}}, "run_times": {"this_property": ["r²SCAN+rVV10 single point with band energies, 4 runs (10 atoms, 5×5×5 k-mesh, spin-polarised): from 9 s (bands at 182 k-points) to 18 s (bands at 320 k-points) on 16 vCPUs, summing to 54 s.", "BoltzTraP2, band interpolation and Boltzmann transport (10 atoms, 5 bands, 174 irreducible k-points): 4 s on 4 vCPUs (AMD EPYC).", "Together these used 15 vCPU-minutes."]}}